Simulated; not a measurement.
{"material": "amorphous SiO₂/largely crystalline HfO₂ with an oxide layer of 75% V and 25% Lu", "family": "dipole layers between amorphous silica and largely crystalline hafnia", "design": {"dopant": "Lu", "codopant": "V", "share": 75}, "added_cations_1e14_per_cm2": {"Lu": 1.81, "V": 5.44}, "method": "Learned potentials made this structure. NEP89 quenched the two films, and PET-MAD relaxed them, and then, with every mass set to 25 u, melted the middle of the stack at 5000 K, held it at 3200 K for 4.5 ps, cooled it to 1400 K in 9 ps and then to 100 K, and relaxed it. r²SCAN at 500 eV (PAW, Γ point, dipole correction) then relaxed it for up to 12 steps, towards 0.12 eV/Å. Atoms tagged 0 stayed where the potentials put them, and those tagged 2 moved as one body. The undoped stacks' and crystalline oxides' values were calculated beforehand in the DFT code, with the same PAW files. A threshold shift is the vacuum step of a blank, which is the same stack with a layer of HfO₂, less this stack's.", "check_against_measurements": "This method missed its check: for six elements, differences between mean shifts were 0.32 V off, where 0.25 was allowed and predicting no change gives 0.44. That supports a large change's direction, and not its size. The other quantities are unchecked. No measured shift was compared for Lu. No measured shift was compared for V.", "limits": "There is no silicon channel, gate metal or fixed charge, and the layer was put at the interface by hand. The potentials have no explicit long-range electrostatics. PET-MAD's energies favour large dipoles more than r²SCAN's do, so it probably exaggerates differences between layers. The slab's free faces can set its gap. The melt's height is fixed by an assumed volume for each oxide, which the added thickness mostly repeats.", "note": "This is one small glass. Its step scatters from glass to glass by 0.6 to 1.2 V, depending on the layer, so only the mean of many is a prediction. A state's shares are as the DFT code divides it among the atoms, and another division would give other shares.", "zero_of_the_shifts": "The blank only adds HfO₂ to HfO₂, which should shift nothing, yet its vacuum step lies 0.26 ± 0.05 V from that of the stack with no layer, for an unknown cause. So the zero of these shifts is unsure by about that much, and those from the blank were mostly more negative than the measured ones. This layer's mean shift is negative from the blank and positive from the stack with no layer, so the calculation doesn't show which way it moves a threshold.", "threshold_shift_of_all_cells_V": {"mean": -0.112, "standard_error": 0.066, "cells": 127, "mean_from_the_stack_with_no_layer": 0.15}, "r2SCAN": {"vacuum_step_hafnia_less_silica_eV": -0.196, "slab_gap_eV": 1.627, "highest_filled_state_shares": {"O": 0.95, "Si": 0.0, "Hf": 0.05, "V": 0.0, "Lu": 0.0}, "lowest_empty_state_shares": {"O": 0.2, "Si": 0.0, "Hf": 0.01, "V": 0.79, "Lu": 0.0}, "threshold_shift_V": -1.396, "largest_force_left_eV_per_angstrom": 0.103, "dopants": {"Lu": {"effective_coordination_number": 5.11, "oxygen_bond_angstrom": 2.196, "share_of_its_oxygens_on_Si": 0.09, "share_of_its_oxygens_on_Hf": 0.45}, "V": {"effective_coordination_number": 3.92, "oxygen_bond_angstrom": 1.721, "share_of_its_oxygens_on_Si": 0.05, "share_of_its_oxygens_on_Hf": 0.64}}, "Si_O_Si_bridges": 46, "oxygens_on_one_Si": 4, "O_O_bonds": 0}, "structure_from_the_learned_potentials": {"cell_angstrom": [10.5, 10.5, 30.0], "elements": "O O O Si O O Si O O Si Si Si O O Si Si O Si O Si O Si Si Si O O Si O Si O O O Si Si O O Si O O Si O O Si O O O O O O O O O O Si O Si Si O O Si O O O O O O O O Si O O O O O O O Hf Hf Hf Hf Hf Hf O Hf O Hf O O O O Hf O Hf O O O Hf O O Hf O O O O O O Hf Hf O O O O Hf Hf O O O O O O O O O O Hf O O O O O Hf Hf Hf Hf O Hf O Hf O O O O O Hf O O O O O V O O V O V O O O V V O V O O O Lu Lu O O O", "tags": "10010000100000111011110111110010001010000100001011110011000110000111010121122221211111121222112222112211111121212121211121222121221122221212122111111111111111111111111111", "positions_angstrom": [[10.165, 1.804, 12.96], [1.394, 6.51, 7.559], [8.62, 4.161, 5.302], [0.467, 6.48, 11.21], [8.257, 10.079, 8.842], [5.277, 7.773, 5.774], [3.845, 8.242, 6.342], [9.301, 0.424, 6.74], [5.062, 8.369, 10.273], [4.896, 7.31, 9.052], [1.675, 0.043, 8.927], [8.517, 4.153, 8.43], [9.757, 8.275, 7.473], [2.667, 0.768, 7.89], [8.399, 10.048, 10.486], [6.993, 2.276, 11.176], [5.653, 2.458, 12.165], [6.628, 7.547, 6.628], [4.291, 5.953, 9.737], [2.701, 0.177, 11.944], [4.052, 2.221, 10.046], [7.453, 7.628, 12.359], [4.367, 3.67, 6.345], [4.67, 8.305, 11.862], [9.9, 10.435, 10.994], [9.874, 5.333, 11.646], [8.351, 4.981, 11.301], [1.394, 10.327, 12.79], [2.022, 5.938, 6.177], [6.277, 7.185, 8.194], [8.025, 8.61, 11.165], [3.202, 4.806, 6.21], [3.911, 0.792, 6.88], [8.727, 9.536, 7.391], [6.518, 2.635, 9.672], [3.847, 7.892, 7.946], [10.351, 0.245, 12.531], [3.892, 2.138, 5.922], [4.679, 3.568, 7.934], [0.535, 7.675, 8.28], [0.061, 2.708, 6.471], [7.931, 3.464, 11.791], [7.195, 4.681, 5.972], [7.486, 8.92, 6.56], [1.434, 8.998, 8.524], [0.747, 5.16, 5.46], [9.529, 9.82, 13.53], [3.81, 9.864, 6.099], [0.07, 7.165, 9.776], [7.482, 0.75, 11.155], [6.008, 8.223, 12.746], [3.123, 1.701, 12.36], [7.202, 4.192, 7.51], [10.064, 4.243, 6.121], [7.286, 6.087, 11.808], [3.451, 5.716, 11.126], [5.148, 2.332, 8.862], [7.341, 6.294, 5.911], [0.371, 0.977, 8.726], [4.1, 2.695, 11.578], [2.307, 0.093, 10.392], [2.702, 7.331, 5.587], [9.688, 4.899, 7.573], [8.979, 2.593, 8.546], [5.714, 4.137, 5.494], [1.862, 5.697, 10.918], [3.856, 4.272, 11.778], [8.208, 4.989, 9.721], [9.943, 1.676, 7.595], [0.526, 7.461, 12.492], [5.21, 1.019, 7.876], [3.882, 9.642, 12.279], [9.891, 0.783, 24.698], [4.668, 9.295, 19.122], [10.021, 10.0, 20.907], [1.142, 3.177, 22.682], [2.895, 4.594, 23.163], [1.142, 1.931, 24.27], [8.148, 7.176, 24.273], [5.98, 5.466, 19.402], [6.394, 4.595, 23.163], [4.272, 3.006, 20.648], [4.636, 3.917, 18.917], [8.048, 7.555, 20.646], [9.199, 4.243, 17.558], [3.292, 0.423, 19.32], [6.078, 6.9, 20.844], [8.153, 8.425, 22.691], [2.656, 2.01, 20.201], [1.144, 5.704, 22.883], [9.895, 9.84, 23.176], [1.146, 8.426, 22.69], [1.027, 8.718, 20.172], [5.581, 5.495, 17.233], [9.898, 8.472, 24.652], [2.893, 8.474, 24.646], [8.143, 1.929, 24.268], [2.892, 3.226, 24.638], [1.331, 8.638, 15.557], [3.324, 5.061, 17.836], [9.892, 3.225, 24.643], [4.643, 0.456, 22.879], [7.865, 1.363, 19.935], [10.016, 4.619, 21.113], [6.592, 9.404, 21.075], [2.338, 7.249, 20.585], [4.316, 7.974, 20.568], [10.118, 8.065, 14.19], [4.645, 5.708, 22.875], [4.253, 6.518, 19.126], [6.391, 3.225, 24.634], [2.896, 4.581, 21.091], [2.892, 9.842, 23.172], [0.497, 10.286, 16.734], [2.898, 6.031, 24.691], [1.556, 5.141, 18.648], [8.146, 0.452, 22.884], [7.956, 5.698, 19.624], [1.563, 10.135, 18.579], [9.584, 0.137, 18.196], [2.893, 0.786, 24.694], [7.762, 8.505, 18.932], [1.141, 0.454, 22.885], [4.641, 3.182, 22.68], [6.393, 9.843, 23.172], [10.247, 2.236, 19.875], [6.395, 6.032, 24.69], [6.79, 10.35, 17.371], [8.149, 3.176, 22.682], [8.146, 5.705, 22.879], [7.684, 8.697, 16.919], [6.428, 10.389, 19.334], [4.642, 1.932, 24.264], [4.646, 7.178, 24.27], [9.894, 6.03, 24.696], [9.895, 4.592, 23.168], [0.01, 6.358, 15.693], [1.145, 7.177, 24.274], [6.269, 4.098, 20.921], [6.396, 8.474, 24.643], [2.838, 9.656, 20.958], [4.644, 8.43, 22.687], [6.391, 0.785, 24.692], [1.184, 5.541, 20.519], [9.844, 3.896, 14.917], [2.788, 6.539, 16.52], [8.337, 7.407, 13.689], [10.007, 1.302, 15.796], [7.804, 2.108, 14.397], [9.464, 2.274, 14.536], [9.429, 9.04, 16.041], [2.904, 3.499, 16.628], [6.318, 6.093, 15.82], [6.181, 7.817, 15.841], [9.05, 5.065, 16.202], [2.05, 0.858, 15.889], [5.418, 5.446, 14.544], [0.812, 7.837, 18.102], [9.499, 0.803, 19.748], [1.262, 7.237, 16.601], [7.485, 4.567, 15.451], [3.387, 1.904, 16.205], [4.599, 2.13, 15.015], [10.144, 7.269, 20.53], [8.117, 6.537, 16.669], [6.084, 3.363, 14.273], [8.401, 3.579, 20.403], [3.81, 6.95, 12.108], [5.141, 1.266, 20.036], [4.054, 1.182, 17.563]]}, "structure_after_r2SCAN": {"cell_angstrom": [10.5, 10.5, 30.0], "elements": "O O O Si O O Si O O Si Si Si O O Si Si O Si O Si O Si Si Si O O Si O Si O O O Si Si O O Si O O Si O O Si O O O O O O O O O O Si O Si Si O O Si O O O O O O O O Si O O O O O O O Hf Hf Hf Hf Hf Hf O Hf O Hf O O O O Hf O Hf O O O Hf O O Hf O O O O O O Hf Hf O O O O Hf Hf O O O O O O O O O O Hf O O O O O Hf Hf Hf Hf O Hf O Hf O O O O O Hf O O O O O V O O V O V O O O V V O V O O O Lu Lu O O O", "tags": "10010000100000111011110111110010001010000100001011110011000110000111010121122221211111121222112222112211111121212121211121222121221122221212122111111111111111111111111111", "positions_angstrom": [[10.184, 1.802, 12.905], [1.394, 6.51, 7.559], [8.62, 4.161, 5.302], [0.466, 6.475, 11.196], [8.257, 10.079, 8.842], [5.277, 7.773, 5.774], [3.845, 8.242, 6.342], [9.301, 0.424, 6.74], [5.056, 8.374, 10.267], [4.896, 7.31, 9.052], [1.675, 0.043, 8.927], [8.517, 4.153, 8.43], [9.757, 8.275, 7.473], [2.667, 0.768, 7.89], [8.397, 10.042, 10.484], [6.993, 2.27, 11.174], [5.648, 2.452, 12.151], [6.628, 7.547, 6.628], [4.293, 5.954, 9.733], [2.705, 0.18, 11.938], [4.051, 2.226, 10.039], [7.45, 7.623, 12.346], [4.367, 3.67, 6.345], [4.67, 8.31, 11.858], [9.905, 10.419, 10.967], [9.87, 5.331, 11.628], [8.346, 4.983, 11.288], [1.396, 10.31, 12.769], [2.022, 5.938, 6.177], [6.277, 7.185, 8.194], [8.026, 8.602, 11.151], [3.202, 4.806, 6.21], [3.911, 0.792, 6.88], [8.727, 9.536, 7.391], [6.521, 2.624, 9.665], [3.847, 7.892, 7.946], [10.358, 0.237, 12.503], [3.892, 2.138, 5.922], [4.679, 3.568, 7.934], [0.535, 7.675, 8.28], [0.061, 2.708, 6.471], [7.939, 3.461, 11.757], [7.195, 4.681, 5.972], [7.486, 8.92, 6.56], [1.434, 8.998, 8.524], [0.747, 5.16, 5.46], [9.522, 9.822, 13.496], [3.81, 9.864, 6.099], [0.065, 7.152, 9.759], [7.483, 0.744, 11.156], [6.01, 8.229, 12.733], [3.113, 1.707, 12.348], [7.202, 4.192, 7.51], [10.064, 4.243, 6.121], [7.278, 6.089, 11.783], [3.451, 5.719, 11.123], [5.148, 2.332, 8.862], [7.341, 6.294, 5.911], [0.371, 0.977, 8.726], [4.097, 2.697, 11.572], [2.317, 0.095, 10.384], [2.702, 7.331, 5.587], [9.688, 4.899, 7.573], [8.979, 2.593, 8.546], [5.714, 4.137, 5.494], [1.864, 5.695, 10.906], [3.856, 4.274, 11.769], [8.2, 5.0, 9.706], [9.943, 1.676, 7.595], [0.521, 7.472, 12.458], [5.21, 1.019, 7.876], [3.894, 9.655, 12.268], [9.777, 0.703, 24.654], [4.568, 9.23, 19.07], [9.896, 9.942, 20.848], [1.027, 3.096, 22.638], [2.78, 4.513, 23.12], [1.027, 1.851, 24.226], [8.033, 7.095, 24.229], [5.876, 5.405, 19.373], [6.279, 4.514, 23.119], [4.171, 2.943, 20.601], [4.526, 3.866, 18.867], [7.938, 7.5, 20.604], [9.275, 4.264, 17.519], [3.185, 0.357, 19.293], [5.978, 6.838, 20.803], [8.039, 8.345, 22.647], [2.555, 1.946, 20.154], [1.029, 5.624, 22.839], [9.78, 9.759, 23.132], [1.031, 8.345, 22.646], [0.921, 8.65, 20.163], [5.514, 5.46, 17.2], [9.783, 8.392, 24.609], [2.779, 8.394, 24.602], [8.028, 1.848, 24.224], [2.777, 3.146, 24.595], [1.296, 8.626, 15.522], [3.22, 5.026, 17.81], [9.778, 3.144, 24.6], [4.528, 0.375, 22.836], [7.766, 1.287, 19.895], [9.904, 4.556, 21.065], [6.474, 9.327, 21.022], [2.231, 7.185, 20.545], [4.219, 7.914, 20.527], [10.109, 8.072, 14.164], [4.53, 5.628, 22.831], [4.145, 6.46, 19.086], [6.276, 3.145, 24.59], [2.79, 4.512, 21.042], [2.777, 9.762, 23.128], [0.431, 10.263, 16.7], [2.784, 5.951, 24.648], [1.46, 5.11, 18.603], [8.031, 0.372, 22.84], [7.847, 5.627, 19.572], [1.449, 10.097, 18.548], [9.472, 0.108, 18.121], [2.778, 0.705, 24.651], [7.661, 8.456, 18.884], [1.026, 0.373, 22.841], [4.526, 3.101, 22.636], [6.278, 9.762, 23.128], [10.145, 2.185, 19.829], [6.28, 5.951, 24.647], [6.711, 10.326, 17.321], [8.034, 3.096, 22.638], [8.031, 5.624, 22.836], [7.628, 8.691, 16.881], [6.318, 10.322, 19.286], [4.527, 1.851, 24.22], [4.532, 7.098, 24.226], [9.779, 5.949, 24.652], [9.78, 4.511, 23.124], [-0.02, 6.335, 15.628], [1.03, 7.096, 24.23], [6.154, 4.028, 20.882], [6.281, 8.393, 24.6], [2.739, 9.592, 20.917], [4.53, 8.35, 22.644], [6.276, 0.705, 24.648], [1.082, 5.467, 20.489], [9.79, 3.895, 14.836], [2.74, 6.503, 16.467], [8.331, 7.397, 13.672], [9.935, 1.288, 15.739], [7.784, 2.09, 14.277], [9.442, 2.268, 14.467], [9.384, 9.013, 15.992], [2.806, 3.455, 16.585], [6.298, 6.054, 15.815], [6.13, 7.777, 15.832], [9.027, 5.052, 16.164], [1.965, 0.841, 15.83], [5.445, 5.424, 14.487], [0.738, 7.794, 18.048], [9.404, 0.748, 19.688], [1.22, 7.211, 16.555], [7.434, 4.478, 15.528], [3.306, 1.869, 16.17], [4.538, 2.094, 14.988], [10.038, 7.211, 20.483], [8.089, 6.524, 16.609], [6.052, 3.32, 14.307], [8.286, 3.506, 20.382], [3.805, 6.959, 12.099], [5.046, 1.207, 19.99], [3.95, 1.146, 17.534]]}, "run_times": ["melt and quench of 2 cells with the learned potential PET-MAD, 64 runs (170 atoms): 2,165 to 5,495 s each on 4 vCPUs (AMD EPYC, Intel Xeon).", "r²SCAN relaxation, 128 runs (170 atoms): 115 to 897 s each on 16 vCPUs (AMD EPYC, Intel Xeon).", "HSE06 single point, 4 runs (170 atoms): 672 to 1,406 s each on 16 vCPUs (AMD EPYC, Intel Xeon)."]}